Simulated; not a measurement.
{"material": "amorphous Co₇₀B₃₀", "nominal_atomic_percent": {"B": 30.0, "Co": 70.0}, "how_its_cells_were_made": "The learned potential PET-OMat-S 1.0 cooled 4 melts of about 100 atoms (starting temperature 2300 to 2600 K) at 62 to 72 K/ps, with its pressure corrected to DFT's, to 45% of their starting temperature, and then to 300 K in a few ps. VASP, in r²SCAN at one k-point, with collinear spin from a ferromagnetic start, then relaxed each glass's atoms and volume at 0 K. So fast a quench leaves more disorder than a real glass has, and the composition may really crystallise or unmix.", "cell": "Number 2 of 4. One cell's values scatter about the glass's.", "atoms_in_the_cell": {"B": 30, "Co": 70}, "structure": {"method": "A learned potential's quench, relaxed in r²SCAN by VASP.", "cubic_cell_side_angstrom": 9.714, "positions_angstrom": {"B": [[6.96, 2.08, 2.97], [6.88, 7.96, 9.12], [7.13, 1.07, 0.19], [3.82, 2.71, 1.52], [9.26, 6.18, 7.91], [0.33, 6.17, 1.0], [9.18, 6.41, 6.19], [5.89, 9.08, 2.61], [5.32, 5.85, 7.5], [7.57, 1.2, 6.66], [9.17, 9.4, 3.54], [2.04, 7.38, 5.23], [8.98, 2.87, 7.52], [6.64, 4.29, 7.77], [6.51, 3.9, 9.48], [9.2, 4.18, 2.92], [6.38, 5.57, 2.12], [0.7, 9.1, 7.55], [2.54, 7.11, 8.39], [1.55, 1.0, 7.24], [3.97, 3.04, 6.51], [4.53, 3.44, 2.95], [5.26, 7.67, 3.59], [4.45, 0.17, 8.66], [7.79, 7.52, 5.63], [6.84, 4.97, 4.99], [4.64, 0.0, 6.83], [5.28, 7.42, 0.15], [2.86, 0.12, 4.1], [2.07, 8.92, 1.3]], "Co": [[3.25, 1.93, 3.36], [8.44, 9.2, 0.05], [3.5, 6.45, 6.56], [1.24, 5.56, 9.01], [6.35, 5.88, 9.25], [5.55, 1.82, 6.7], [3.29, 6.55, 3.86], [7.6, 0.37, 2.1], [0.47, 2.25, 5.91], [7.31, 3.93, 3.36], [5.24, 1.98, 9.58], [9.67, 7.45, 4.63], [5.65, 9.35, 0.6], [7.54, 6.31, 3.65], [1.65, 8.39, 3.28], [6.87, 7.5, 1.55], [0.35, 0.15, 1.71], [9.07, 2.23, 2.68], [1.19, 3.46, 3.78], [5.2, 0.44, 4.36], [2.9, 4.57, 2.36], [5.3, 1.43, 2.2], [6.46, 9.15, 6.04], [3.29, 1.82, 8.07], [7.44, 5.8, 6.84], [9.2, 7.73, 2.14], [2.87, 9.04, 7.55], [1.12, 7.22, 7.0], [1.01, 1.06, 3.89], [4.77, 3.89, 8.33], [7.7, 1.4, 4.62], [7.24, 2.8, 1.15], [3.39, 0.86, 0.75], [9.2, 1.93, 0.3], [0.22, 4.55, 6.95], [0.63, 4.07, 1.14], [5.2, 5.16, 3.66], [5.11, 7.84, 7.88], [7.31, 8.55, 3.92], [9.01, 4.84, 4.84], [0.71, 5.81, 3.0], [9.13, 0.86, 7.84], [7.56, 3.3, 6.04], [1.42, 0.58, 9.31], [5.55, 2.73, 4.48], [2.63, 4.35, 7.28], [3.83, 5.88, 9.21], [1.57, 5.4, 5.23], [3.87, 8.94, 2.54], [2.23, 6.75, 1.43], [3.31, 3.93, 4.8], [2.82, 3.67, 0.01], [3.48, 8.28, 0.04], [8.9, 9.5, 5.64], [5.77, 6.87, 5.4], [5.3, 4.5, 6.12], [1.04, 2.82, 8.46], [4.58, 6.57, 1.8], [3.16, 1.32, 5.75], [5.11, 4.27, 1.16], [8.53, 4.41, 8.95], [8.58, 6.84, 9.6], [3.87, 8.49, 5.26], [0.93, 8.01, 9.42], [8.21, 5.22, 1.48], [6.61, 0.12, 8.2], [7.26, 2.43, 8.35], [1.66, 2.11, 1.64], [8.48, 8.11, 7.54], [1.48, 9.28, 5.62]]}}, "density": {"method": "The volume that VASP's r²SCAN gave after the learned potential's quench.", "known_error": "Against 31 measured amorphous metals it was 3% high on average, and its root-mean-square error in a change was 9%.", "g_per_cm3": 8.06}}